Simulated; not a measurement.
{"formula": "MgIrSn4", "space_group": "I4/mcm", "property": "Bader charges", "method": {"name": "r²SCAN, with Bader's analysis of the density", "program": "our DFT code", "known_error": "In our tests on over 100 crystals, our DFT code's and VASP's mean charges of an element differed by 0.01 e in the median, and by about 0.3 e at most, in perchlorates, where our DFT code's match a calculation with all the electrons."}, "notes": ["A Bader charge is not an oxidation state: in a salt it's usually smaller, and in an alloy it also counts how the atoms share the space.", "Our own script averages the atoms' charges, and gives any maximum of the density on a bond between two like atoms of a non-metal or metalloid to those atoms.", "Electrons between the atoms, as in an electride, count as an atom's unless the density has a maximum there.", "The values leave out spin–orbit coupling.", "The remaining notes are on the crystal's structure and ground state.", "r²SCAN puts grey tin, the reference for Sn, about 0.1 eV per atom too far below white tin, the metal (against the real difference in Mehl et al., arXiv:2010.07168). So a metal's formation energy can be about 0.1 eV too high for each Sn atom, as our fit to measured intermetallics also finds, with a wide scatter. That changes its energy above the hull only where elemental Sn is a competing phase."], "structure": {"cell": {"a": 6.77, "c": 11.707}, "sites": [["Mg", "4c", 0, 0, 0], ["Ir", "4a", 0, 0, 0.25], ["Sn", "16l", 0.1552, 0.6552, 0.14]], "relaxed_in": "r²SCAN", "starting_structure": "a calculated one, made by putting other elements into a structure from the Materials Project or the Crystallography Open Database and relaxing it with the learned potential PET-OMat"}, "values": {"mean_charges_e": {"Mg": 1.58, "Ir": -1.53, "Sn": -0.01}, "mean_basin_volumes_Å3": {"Mg": 6.5, "Ir": 24.9, "Sn": 25.7}}, "ground_state": {"method": "r²SCAN", "program": "our DFT code", "energy_above_hull_meV_per_atom": 88, "magnetic_order": "none"}, "run_times": {"this_property": ["Our DFT code, r²SCAN single point with Bader charges (12 atoms, 432 k-points): 99 s on 4 vCPUs (Intel Xeon)."]}}